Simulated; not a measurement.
{"formula": "Ba2Pt3AuSb4", "space_group": "P-4m2", "property": "orbital make-up of the electronic states", "method": {"name": "r²SCAN+rVV10, with Löwdin's projections of the states", "program": "our DFT code", "known_error": "In our tests on 61 crystals, our DFT code and VASP agreed within 0.05 eV on a centre and 1 point on a share nine times in ten, but another choice of orbitals often changes a share by 10 to 60% of itself, and typically moves a centre by 0.1 eV, or by 0.3 for an early metal's d and 0.7 for a metal's p."}, "notes": ["Our DFT code projects the states on free atoms' orbitals, made orthogonal by Löwdin's method, and our own script averages over energy, so counts and shares are approximate.", "A shell's centre is the mean energy of the middle 80% of its filled states, over all its element's atoms, and its marks are the means around their 10% and 90% points. Its count includes its share of the bonds, so a formally empty shell has one too.", "Energies are from the Fermi level, and states are counted down to −12 eV, or −17 for Ba 5p, Sb 5s and Sb 5p. A shell may have gaps between its marks, so its centre is a mean and needn't be a level. Weight in a distant band can pull a mark far out, and the centre too.", "Densities of states are of both spins, and are converged to about 5%, except beside narrow peaks and in dips. Those at the Fermi level are averaged over about 0.1 eV, so beside a steep edge they take in its tail.", "The rest of the states lies in shells that aren't named, such as most elements' outer s, or in no orbital, as between the atoms. Most metals' empty p shells aren't projected on, so their neighbours' counts and shares take in part of that weight.", "The empty d shell of Ba is projected on for the shares, and not for the counts.", "The d shell of Ba is wide enough to take in part of the neighbours' states, so its weight at the Fermi level can be too high."], "structure": {"cell": {"a": 4.795, "c": 10.625}, "sites": [["Ba", "2g", 0, 0.5, 0.2449], ["Pt", "1a", 0, 0, 0], ["Pt", "2g", 0, 0.5, 0.6166], ["Au", "1b", 0.5, 0.5, 0], ["Sb", "1c", 0.5, 0.5, 0.5], ["Sb", "1d", 0, 0, 0.5], ["Sb", "2g", 0, 0.5, 0.869]], "relaxed_in": "r²SCAN+rVV10", "starting_structure": "a calculated one from the Alexandria database"}, "values": {"filled_shells": {"Ba 5p": {"electrons_per_atom": 6.0, "centre_eV": -13.47, "lower_mark_eV": -13.7, "upper_mark_eV": -12.4}, "Pt 5d": {"electrons_per_atom": 9.2, "centre_eV": -3.4, "lower_mark_eV": -5.2, "upper_mark_eV": -1.6}, "Au 5d": {"electrons_per_atom": 9.7, "centre_eV": -4.87, "lower_mark_eV": -5.8, "upper_mark_eV": -3.2}, "Sb 5s": {"electrons_per_atom": 1.7, "centre_eV": -9.69, "lower_mark_eV": -11.5, "upper_mark_eV": -3.0}, "Sb 5p": {"electrons_per_atom": 3.7, "centre_eV": -3.58, "lower_mark_eV": -6.5, "upper_mark_eV": -0.6}}, "states_at_the_fermi_level_per_eV_per_atom": 0.49, "mean_states_per_eV_per_atom_in_ranges_from_the_fermi_level": {"−1.5 to 0 eV": 0.53, "−0.3 to 0 eV": 0.47, "0 to 0.3 eV": 0.39, "0 to 1.5 eV": 0.31}, "shares_at_the_fermi_level_percent": {"Sb 5p": 42, "Pt 5d": 23, "Ba 5d": 16, "Sb 5s": 5, "Au 5d": 3, "the rest": 11}, "states_at_the_fermi_level_per_eV_per_atom_of_its_element": {"Ba 5d": 0.39, "Pt 5d": 0.38, "Au 5d": 0.13, "Sb 5s": 0.062, "Sb 5p": 0.51}}, "ground_state": {"method": "r²SCAN+rVV10", "program": "our DFT code", "energy_above_hull_meV_per_atom": 18, "magnetic_order": "none"}, "notes_on_the_results": {"notes": ["Within 1.5 eV of the Fermi level the density of states, per eV and atom and averaged over about 0.1 eV, is highest (0.66) at the lower end of that range. Within 1.5 eV of the Fermi level it is lowest (0.24) at +0.45 eV.", "These states are calculated without spin–orbit coupling, which would split Au 5d, Ba 5p, Pt 5d and Sb 5p."]}, "run_times": {"this_property": ["Our DFT code, r²SCAN+rVV10 single point with density of states, 2 runs (10 atoms, 256 k-points, 1,372-point k-mesh for the density of states): 44 to 52 s each on 16 vCPUs (AMD EPYC).", "Of these, the runs added for the analysis of the shells (methods run: r²SCAN+rVV10) used 12 vCPU-minutes.", "Of these, the runs added for the analysis of the Fermi level (methods run: r²SCAN+rVV10) used 14 vCPU-minutes.", "A calculation may also rest on runs that weren't added for it."]}}